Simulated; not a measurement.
{"formula": "Mg2Pd5P", "space_group": "Pbam", "property": "relaxed structure and formation energy", "method": {"name": "r²SCAN", "program": "dft", "known_error": "On alloys and other crystals with few anions or none in our tests, it missed measured formation enthalpies by 0.05 eV per atom and volumes by 1.5% on average. Its competing phases and elements may have used any of our builds. Put on one zero, their energies agreed within 0.13 meV per atom in nine of ten, but about one magnetic run in fifty ended in another state."}, "notes": ["A learned potential took the relaxation's first steps, and DFT finished it. No distortion of lower symmetry was looked for, except any that an order of spins or orbitals brings, so the crystal may be unstable against one.", "The hull is built from a list of measured and predicted phases of these elements, in the same method. Most of those were relaxed by a learned potential and then loosely by DFT, which in a few left the potential's cell as it was.", "In our tests the cohesive energies of 22 transition metals missed by 0.4 eV per atom on average, and a compound carries its elements' errors in proportion.", "The states at the Fermi level are averaged over about 0.1 eV.", "A label such as Pd1 counts that element's sites, in the structure's order.", "The formation energy is relative to hcp Mg, fcc Pd (ferromagnetic in r²SCAN, unlike the real metal; the moments lower that metal by about 10 meV per Pd atom) and black P (measured enthalpies usually start from red P or else from white P, which lies higher).", "Our list of phases has no other structure of this formula, so none was compared."], "values": {"formation_energy_eV_per_atom": -0.634, "energy_above_hull_meV_per_atom": 16, "cohesive_energy_eV_per_atom": 4.05, "band_gap_eV": 0.0, "states_at_fermi_level_per_eV_per_atom": 0.36, "unenhanced_sommerfeld_coefficient_mJ_per_K2_per_mol_of_atoms": 0.86, "density_g_per_cm3": 8.65, "volume_Å3_per_atom": 14.68, "magnetic_order": "none", "dimensions_of_bonding": 3, "is_polar": false, "nearest_neighbours_Å": {"Pd–P": 2.44, "Mg–Pd": 2.65}, "neighbours": {"Mg": "10 Pd at 2.65 to 2.91 Å", "Pd1": "4 Mg at 2.70 Å, 2 P at 2.74 Å and 6 Pd (2 at 2.87 and 4 at 2.89 Å)", "Pd2": "2 P at 2.49 Å, 4 Mg at 2.67 to 2.91 Å and 7 Pd at 2.82 to 3.04 Å", "Pd3": "1 P at 2.44 Å, 4 Mg (2 at 2.65 and 2 at 2.74 Å) and 7 Pd at 2.77 to 3.04 Å", "P": "8 Pd (2 at 2.44, 4 at 2.49 and 2 at 2.74 Å) [PPd₈ cube]"}, "shortest_distances_of_other_pairs_Å": {"Mg–Mg": 3.49}, "lowest_mixture_of_other_formulas": [{"formula": "MgPd5P", "space_group": "P4/mmm", "share_of_atoms": 0.525, "formation_energy_eV_per_atom": -0.608, "structure_is_from": "the Materials Project"}, {"formula": "MgPd", "space_group": "Pm-3m", "share_of_atoms": 0.25, "formation_energy_eV_per_atom": -0.717, "structure_is_from": "the Materials Project"}, {"formula": "Mg2Pd5P2", "space_group": "P4/mmm", "share_of_atoms": 0.225, "formation_energy_eV_per_atom": -0.674, "structure_is_by_analogy": true}], "energy_above_that_mixture_meV_per_atom": 16}, "structure": {"cell": {"a": 5.476, "b": 10.475, "c": 4.095}, "sites": [["Mg", "4g", 0.1556, 0.1468, 0], ["Pd", "2b", 0, 0, 0.5], ["Pd", "4g", 0.178, 0.4026, 0], ["Pd", "4h", 0.0793, 0.7292, 0.5], ["P", "2d", 0, 0.5, 0.5]], "relaxed_in": "r²SCAN", "before_relaxation": {"source": "a calculated one from the Alexandria database", "space_group": "Pbam", "cell": {"a": 5.543, "b": 10.554, "c": 4.12}, "sites": [["Mg", "4g", 0.1518, 0.1472, 0], ["Pd", "2b", 0, 0, 0.5], ["Pd", "4g", 0.177, 0.4031, 0], ["Pd", "4h", 0.0838, 0.728, 0.5], ["P", "2d", 0, 0.5, 0.5]]}}, "notes_on_the_results": {"notes": ["The relaxed crystal is itself among the listed phases, one from Alexandria.", "No lower state came from starting with parallel spins."]}, "run_times": {"relaxation_and_ground_state": ["The learned potential PET-MAD, first guess at the structure, which DFT may not use (16 atoms): 14 s on 4 vCPUs (AMD EPYC).", "r²SCAN single point, 2 runs (16 atoms): 15 s (140 k-points, light settings) and 19 s (48 k-points, spin-polarised) on 4 vCPUs (AMD EPYC).", "r²SCAN single point, 3 runs (16 atoms): from 7 s (140 k-points, spin-polarised, light settings) to 15 s (378 k-points) on 16 vCPUs (AMD EPYC), summing to 35 s.", "r²SCAN relaxation (16 atoms, 168 k-points, 5 steps): 12 s on 16 vCPUs (AMD EPYC).", "r²SCAN single point with band energies (16 atoms, 192 k-points, bands at 183 k-points): 19 s on 16 vCPUs (AMD EPYC).", "Together these used 21 vCPU-minutes."]}}